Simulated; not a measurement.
{"formula": "Bi6O8S", "space_group": "R-3", "property": "band gap", "method": {"name": "HSE06, without phonons or spin–orbit coupling, but for the values that name the coupling", "program": "dft", "known_error": "In our tests on 56 compounds of Tl, Pb or Bi, HSE06 without spin–orbit coupling missed the measured gap by 0.5 eV on average, and was usually too wide."}, "notes": ["The change that spin–orbit coupling makes to the gap is from HSE06 made self-consistent with it.", "In our tests on 16 gaps under 4 eV, HSE06 with the coupling was 0.2 eV narrower than measured on average, and it can be 1 eV narrower in an ionic crystal.", "Coordinates of k are in the reciprocal axes of the conventional cell."], "caution": "The crystal's structure or ground state is in some doubt; see the notes after the results.", "structure": {"cell": {"a": 6.886, "c": 20.486}, "sites": [["Bi", "18f", 0.0004, 0.3203, 0.428], ["O", "6c", 0, 0, 0.404], ["O", "18f", 0.0528, 0.6417, 0.8002], ["S", "3a", 0, 0, 0]], "relaxed_in": "r²SCAN", "starting_structure": "a calculated one from the Alexandria database"}, "values": {"band_gap_eV": 2.9, "gap_type": "indirect", "valence_top_at": "Γ", "conduction_bottom_at": "zone-boundary point k = (0.5, 0, 0.5)", "least_direct_gap_eV": 3.18, "least_direct_gap_at": "zone-boundary point k = (0.5, 0, 0.5)", "band_gap_with_spin_orbit_eV": 2.64, "least_direct_gap_with_spin_orbit_eV": 2.95}, "ground_state": {"method": "r²SCAN", "program": "dft", "energy_above_hull_meV_per_atom": 26, "band_gap_eV": 2.39, "band_gap_with_spin_orbit_eV": 2.15, "magnetic_order": "none"}, "notes_on_the_results": {"notes": ["The remaining notes are on the crystal's structure and ground state.", "The crystal's relaxation moved far from the starting structure."]}, "run_times": {"this_property": ["HSE06 single point with band energies, 2 runs (15 atoms): 31 s (16 k-points, bands at 1 k-point) and 67 s (50 k-points, bands at 2 k-points) on 16 vCPUs (AMD EPYC).", "HSE06+SOC single point with band energies (15 atoms, 16 k-points, bands at 1 k-point): 91 s on 16 vCPUs (AMD EPYC).", "Together these used 50 vCPU-minutes."]}}